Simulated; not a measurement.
{"formula": "YInSe3", "space_group": "R3m", "property": "electric field gradients and quadrupole couplings", "method": {"name": "r²SCAN+rVV10", "program": "dft", "known_error": "In our tests on 74 crystals, 83 quadrupole couplings of various elements lay typically 10% from the measured ones, and within 25% four times in five, though small ones can be far off."}, "notes": ["The gradients are for atoms at rest. Vzz is the tensor's principal value of largest size. A coupling is the size of eQVzz/h, for the isotope's tabulated quadrupole moment Q (Stone, IAEA, INDC(NDS)-0833, 2021). A site's number counts its element's sites in the structure's order.", "Spin–orbit coupling is left out, which can move the gradients at and beside In. In our tests it moved some heavy elements' by next to nothing, and Bi's in Bi₂Se₃ by over half."], "caution": "The crystal's structure or ground state is in some doubt; see the notes after the results.", "values": {"sites": {"Y": {"Vzz_1e21_V_per_m2": 1.72, "asymmetry": 0.0}, "In": {"Vzz_1e21_V_per_m2": -4.71, "asymmetry": 0.0, "Vzz_axis": "along c (towards a neighbouring Se)", "isotope": "115In", "quadrupole_coupling_size_MHz": 88.0, "highest_NQR_line_MHz": 14.7}, "Se1": {"Vzz_1e21_V_per_m2": -13.2, "asymmetry": 0.0}, "Se2": {"Vzz_1e21_V_per_m2": 23.6, "asymmetry": 0.0}, "Se3": {"Vzz_1e21_V_per_m2": 2.88, "asymmetry": 0.0}}}, "structure": {"cell": {"a": 4.14, "c": 29.108}, "sites": [["Y", "3a", 0, 0, 0], ["In", "3a", 0, 0, 0.4784], ["Se", "3a", 0, 0, 0.1835], ["Se", "3a", 0, 0, 0.3912], ["Se", "3a", 0, 0, 0.6182]], "relaxed_in": "r²SCAN+rVV10", "starting_structure": "a calculated one from the Alexandria database"}, "ground_state": {"method": "r²SCAN+rVV10", "program": "dft", "energy_above_hull_meV_per_atom": 27, "magnetic_order": "none"}, "notes_on_the_results": {"notes": ["By Löwdin's projections, In's p orbital along the axis of Vzz holds 0.53 electrons, and the two across it 0.51 each on average. These counts move charge from anions to cations, so they compare only between sites with like neighbours, and to about 0.03 electron. In our tests an imbalance of under 0.2 electron followed the gradient poorly.", "The remaining notes are on the crystal's structure and ground state.", "At its size, the gap in r²SCAN+rVV10 is typically 20 to 40% too narrow, by our tests, and can be under half the real one."]}, "run_times": {"this_property": ["r²SCAN+rVV10 single point with electric field gradients (5 atoms, 338 k-points): 14 s on 4 vCPUs (AMD EPYC).", "r²SCAN+rVV10 single point (5 atoms, 338 k-points): 23 s on 4 vCPUs (AMD EPYC).", "Together these used 2.5 vCPU-minutes."]}}